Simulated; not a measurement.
{"material": "amorphous SiO₂/largely crystalline HfO₂ with an oxide layer of 75% Th and 25% B", "family": "dipole layers between amorphous silica and largely crystalline hafnia", "design": {"dopant": "B", "codopant": "Th", "share": 75}, "added_cations_1e14_per_cm2": {"B": 1.81, "Th": 5.44}, "method": "Learned potentials made this structure. NEP89 quenched the two films, and PET-MAD relaxed them, and then, with every mass set to 25 u, melted the middle of the stack at 5000 K, held it at 3200 K for 4.5 ps, cooled it to 1400 K in 9 ps and then to 100 K, and relaxed it. r²SCAN at 500 eV (PAW, Γ point, dipole correction) then relaxed it for up to 12 steps, towards 0.12 eV/Å. Atoms tagged 0 stayed where the potentials put them, and those tagged 2 moved as one body. The undoped stacks' and crystalline oxides' values were calculated beforehand in the DFT code, with the same PAW files. A threshold shift is the vacuum step of a blank, which is the same stack with a layer of HfO₂, less this stack's.", "check_against_measurements": "This method missed its check: for six elements, differences between mean shifts were 0.32 V off, where 0.25 was allowed and predicting no change gives 0.44. That supports a large change's direction, and not its size. The other quantities are unchecked. No measured shift was compared for B. No measured shift was compared for Th.", "limits": "There is no silicon channel, gate metal or fixed charge, and the layer was put at the interface by hand. The potentials have no explicit long-range electrostatics. PET-MAD's energies favour large dipoles more than r²SCAN's do, so it probably exaggerates differences between layers. The slab's free faces can set its gap. The melt's height is fixed by an assumed volume for each oxide, which the added thickness mostly repeats.", "note": "This is one small glass. Its step scatters from glass to glass by 0.6 to 1.2 V, depending on the layer, so only the mean of many is a prediction. A state's shares are as the DFT code divides it among the atoms, and another division would give other shares.", "zero_of_the_shifts": "The blank only adds HfO₂ to HfO₂, which should shift nothing, yet its vacuum step lies 0.26 ± 0.05 V from that of the stack with no layer, for an unknown cause. So the zero of these shifts is unsure by about that much, and those from the blank were mostly more negative than the measured ones.", "threshold_shift_of_all_cells_V": {"mean": -0.376, "standard_error": 0.064, "cells": 128, "mean_from_the_stack_with_no_layer": -0.111}, "r2SCAN": {"vacuum_step_hafnia_less_silica_eV": -1.413, "slab_gap_eV": 4.001, "highest_filled_state_shares": {"Si": 0.0, "O": 0.92, "Hf": 0.02, "Th": 0.05, "B": 0.01}, "lowest_empty_state_shares": {"Si": 0.0, "O": 0.4, "Hf": 0.59, "Th": 0.01, "B": 0.0}, "threshold_shift_V": 0.147, "largest_force_left_eV_per_angstrom": 0.094, "dopants": {"B": {"effective_coordination_number": 2.99, "oxygen_bond_angstrom": 1.383, "share_of_its_oxygens_on_Si": 0.33, "share_of_its_oxygens_on_Hf": 0.33}, "Th": {"effective_coordination_number": 6.13, "oxygen_bond_angstrom": 2.366, "share_of_its_oxygens_on_Si": 0.33, "share_of_its_oxygens_on_Hf": 0.7}}, "Si_O_Si_bridges": 42, "oxygens_on_one_Si": 12, "O_O_bonds": 0}, "structure_from_the_learned_potentials": {"cell_angstrom": [10.5, 10.5, 29.0], "elements": "Si O Si O O O O O O Si O O Si O O O Si O O O Si O O O Si O O O O O Si O Si Si Si Si Si Si O O O O O Si Si O O O Si O O Si O Si Si O O Si O Si O O O O Si O O O O O Si O O O O Hf O O O O Hf O O Hf O Hf Hf O O O O O Hf O Hf O Hf O Hf Hf Hf O Hf O Hf O Hf O Hf O O Hf O O Hf O Hf O O O O O O Hf Hf Hf Hf O O O O Hf O O O O O O O O O Hf O O O O O O O O Th O Th O Th Th O O Th O O O O O B Th B", "tags": "11010110011110111000000011111010111100011100100100101001100110111001000112222112122212121111211211121212221122211211221112111221122222221111221211111111111111111111111", "positions_angstrom": [[1.356, 1.223, 12.967], [4.697, 6.641, 11.822], [9.562, 9.841, 6.294], [0.734, 6.614, 10.711], [8.583, 8.67, 5.686], [0.432, 2.185, 12.053], [4.253, 5.104, 13.956], [3.155, 3.699, 7.849], [9.185, 4.072, 5.589], [4.796, 6.738, 10.222], [3.861, 0.052, 9.912], [8.608, 9.104, 13.233], [7.567, 7.394, 9.41], [2.905, 9.26, 7.581], [4.399, 8.114, 9.47], [5.499, 3.395, 9.567], [3.271, 9.232, 9.154], [1.441, 1.63, 7.284], [7.373, 2.01, 5.768], [2.531, 6.176, 7.299], [7.741, 3.559, 6.22], [5.068, 5.57, 7.578], [2.299, 7.861, 5.358], [6.284, 1.317, 8.04], [4.068, 0.409, 11.501], [2.041, 4.133, 11.644], [10.191, 8.97, 11.191], [4.972, 1.752, 11.662], [9.886, 9.716, 15.648], [8.574, 0.166, 7.31], [9.298, 10.26, 14.223], [7.752, 3.458, 7.876], [9.732, 5.96, 10.74], [6.776, 2.618, 8.879], [6.002, 2.872, 11.079], [8.808, 8.404, 11.799], [7.122, 0.737, 6.783], [2.515, 6.272, 5.681], [0.587, 4.054, 7.304], [0.119, 7.362, 15.99], [0.31, 0.099, 13.556], [3.658, 5.667, 9.696], [2.121, 0.061, 5.38], [1.067, 1.28, 5.716], [10.15, 6.032, 15.123], [4.037, 5.784, 5.204], [10.129, 0.573, 5.381], [1.843, 8.861, 9.796], [3.575, 5.255, 8.133], [0.416, 9.106, 6.805], [6.339, 6.441, 9.846], [7.108, 8.424, 6.384], [9.954, 4.38, 10.919], [5.492, 5.781, 6.018], [1.964, 9.177, 6.255], [7.707, 8.535, 10.6], [8.187, 0.863, 14.488], [1.657, 3.068, 8.021], [7.347, 8.009, 7.944], [0.774, 3.392, 11.02], [8.896, 6.432, 9.429], [6.373, 9.893, 6.225], [2.555, 0.63, 12.062], [1.194, 2.864, 9.551], [1.1, 8.211, 11.037], [0.985, 2.749, 5.006], [1.237, 5.369, 5.133], [7.365, 2.206, 10.363], [6.233, 7.219, 5.752], [6.572, 4.59, 5.692], [0.334, 4.105, 5.704], [1.992, 8.079, 12.346], [9.107, 0.053, 18.27], [2.288, 8.142, 22.173], [0.525, 3.208, 23.988], [4.037, 7.028, 22.46], [5.783, 5.622, 21.974], [2.636, 4.061, 16.236], [4.314, 1.674, 20.255], [7.541, 0.402, 23.925], [5.512, 10.432, 19.879], [4.033, 3.212, 23.986], [0.532, 0.4, 23.931], [4.031, 1.777, 22.462], [8.912, 6.735, 11.979], [0.537, 7.025, 22.466], [2.555, 5.112, 20.024], [7.529, 3.211, 23.984], [5.828, 5.974, 15.865], [3.439, 7.91, 16.491], [9.848, 4.183, 18.94], [3.823, 6.869, 20.309], [9.279, 4.361, 23.561], [0.24, 1.166, 20.118], [9.284, 8.465, 17.247], [2.275, 0.365, 21.976], [9.118, 9.856, 20.105], [0.684, 6.351, 20.405], [9.344, 6.067, 19.704], [2.279, 4.36, 23.561], [3.122, 7.859, 18.451], [5.781, 2.893, 22.166], [1.123, 4.088, 17.444], [4.029, 5.652, 23.928], [0.527, 1.775, 22.459], [4.043, 8.46, 23.988], [9.315, 2.171, 18.772], [2.111, 3.36, 19.178], [5.782, 4.362, 23.555], [7.537, 8.461, 23.986], [5.788, 8.145, 22.165], [4.534, 4.155, 15.712], [7.488, 8.425, 16.597], [9.28, 5.621, 21.981], [5.781, 6.135, 19.769], [8.108, 2.551, 17.245], [9.29, 9.613, 23.557], [9.29, 8.143, 22.173], [3.456, 9.355, 14.183], [2.172, 5.966, 18.269], [8.813, 6.47, 17.789], [0.542, 8.458, 23.994], [10.199, 4.728, 16.141], [5.572, 8.085, 16.202], [5.849, 2.934, 19.274], [7.532, 1.777, 22.455], [5.79, 9.61, 23.556], [2.638, 0.851, 16.385], [5.246, 7.378, 18.245], [5.784, 0.368, 21.974], [7.528, 5.654, 23.933], [7.537, 7.028, 22.46], [4.034, 0.402, 23.93], [2.278, 2.889, 22.176], [9.286, 0.368, 21.97], [2.273, 5.617, 21.978], [0.522, 2.155, 17.584], [7.56, 6.841, 20.414], [7.011, 4.682, 19.065], [4.264, 2.158, 15.161], [0.531, 5.65, 23.938], [2.288, 9.611, 23.562], [7.237, 9.505, 20.136], [9.279, 2.895, 22.168], [0.712, 5.872, 13.94], [4.85, 9.715, 12.315], [5.401, 10.044, 16.041], [5.494, 3.437, 17.356], [8.543, 5.99, 14.742], [3.784, 9.611, 19.341], [6.494, 1.355, 15.936], [5.907, 1.051, 18.326], [2.163, 0.977, 18.844], [6.325, 4.06, 12.089], [6.395, 5.763, 13.459], [2.557, 5.912, 12.717], [6.542, 3.696, 14.942], [7.604, 2.005, 20.193], [7.748, 4.76, 16.712], [4.529, 4.453, 19.838], [2.056, 1.854, 14.292], [1.614, 9.251, 17.906], [5.456, 8.07, 14.046], [9.74, 8.191, 19.296], [2.993, 1.64, 15.3], [1.806, 9.255, 15.566], [4.598, 9.046, 13.505]]}, "structure_after_r2SCAN": {"cell_angstrom": [10.5, 10.5, 29.0], "elements": "Si O Si O O O O O O Si O O Si O O O Si O O O Si O O O Si O O O O O Si O Si Si Si Si Si Si O O O O O Si Si O O O Si O O Si O Si Si O O Si O Si O O O O Si O O O O O Si O O O O Hf O O O O Hf O O Hf O Hf Hf O O O O O Hf O Hf O Hf O Hf Hf Hf O Hf O Hf O Hf O Hf O O Hf O O Hf O Hf O O O O O O Hf Hf Hf Hf O O O O Hf O O O O O O O O O Hf O O O O O O O O Th O Th O Th Th O O Th O O O O O B Th B", "tags": "11010110011110111000000011111010111100011100100100101001100110111001000112222112122212121111211211121212221122211211221112111221122222221111221211111111111111111111111", "positions_angstrom": [[1.235, 1.285, 12.915], [4.596, 6.74, 11.812], [9.562, 9.841, 6.294], [0.697, 6.711, 10.688], [8.583, 8.67, 5.686], [0.324, 2.285, 12.039], [4.13, 5.214, 13.925], [3.155, 3.699, 7.849], [9.185, 4.072, 5.589], [4.746, 6.788, 10.218], [3.815, 0.129, 9.865], [8.509, 9.165, 13.201], [7.515, 7.42, 9.418], [2.905, 9.26, 7.581], [4.379, 8.166, 9.464], [5.46, 3.432, 9.496], [3.248, 9.279, 9.153], [1.441, 1.63, 7.284], [7.373, 2.01, 5.768], [2.531, 6.176, 7.299], [7.741, 3.559, 6.22], [5.068, 5.57, 7.578], [2.299, 7.861, 5.358], [6.284, 1.317, 8.04], [3.953, 0.508, 11.455], [1.991, 4.194, 11.616], [10.104, 9.061, 11.133], [4.836, 1.862, 11.618], [9.73, 9.884, 15.611], [8.574, 0.166, 7.31], [9.145, 10.37, 14.166], [7.752, 3.458, 7.876], [9.703, 6.037, 10.72], [6.754, 2.63, 8.872], [5.906, 2.94, 11.035], [8.74, 8.478, 11.768], [7.122, 0.737, 6.783], [2.515, 6.272, 5.681], [0.587, 4.054, 7.304], [-0.051, 7.518, 15.884], [0.153, 0.18, 13.476], [3.634, 5.699, 9.686], [2.121, 0.061, 5.38], [1.067, 1.28, 5.716], [10.0, 6.164, 15.05], [4.037, 5.784, 5.204], [10.129, 0.573, 5.381], [1.832, 8.928, 9.828], [3.575, 5.255, 8.133], [0.416, 9.106, 6.805], [6.292, 6.466, 9.867], [7.108, 8.424, 6.384], [9.928, 4.458, 10.864], [5.492, 5.781, 6.018], [1.964, 9.177, 6.255], [7.622, 8.581, 10.587], [8.006, 0.952, 14.401], [1.657, 3.068, 8.021], [7.347, 8.009, 7.944], [0.73, 3.454, 10.99], [8.855, 6.483, 9.415], [6.373, 9.893, 6.225], [2.418, 0.712, 11.975], [1.17, 2.878, 9.544], [1.025, 8.314, 11.045], [0.985, 2.749, 5.006], [1.237, 5.369, 5.133], [7.283, 2.239, 10.382], [6.233, 7.219, 5.752], [6.572, 4.59, 5.692], [0.334, 4.105, 5.704], [1.837, 8.18, 12.405], [8.911, 0.204, 18.224], [2.083, 8.293, 22.135], [0.32, 3.36, 23.95], [3.832, 7.18, 22.422], [5.577, 5.773, 21.936], [2.473, 4.181, 16.199], [4.124, 1.828, 20.214], [7.336, 0.553, 23.887], [5.316, 10.593, 19.833], [3.828, 3.364, 23.948], [0.326, 0.551, 23.893], [3.826, 1.929, 22.423], [8.884, 6.814, 11.951], [0.332, 7.177, 22.428], [2.362, 5.266, 19.988], [7.324, 3.363, 23.946], [5.684, 6.102, 15.844], [3.25, 8.02, 16.437], [9.644, 4.341, 18.871], [3.618, 7.024, 20.269], [9.074, 4.512, 23.523], [0.03, 1.313, 20.083], [9.121, 8.619, 17.202], [2.07, 0.516, 21.938], [8.923, 10.014, 20.062], [0.485, 6.504, 20.362], [9.144, 6.228, 19.661], [2.074, 4.512, 23.523], [2.933, 8.005, 18.397], [5.576, 3.044, 22.128], [0.959, 4.244, 17.404], [3.824, 5.804, 23.889], [0.322, 1.926, 22.421], [3.838, 8.612, 23.95], [9.134, 2.327, 18.736], [1.937, 3.512, 19.15], [5.577, 4.514, 23.517], [7.331, 8.612, 23.948], [5.582, 8.296, 22.126], [4.377, 4.283, 15.69], [7.329, 8.584, 16.558], [9.075, 5.772, 21.942], [5.585, 6.293, 19.731], [7.922, 2.697, 17.213], [9.085, 9.765, 23.519], [9.085, 8.294, 22.134], [3.33, 9.51, 14.161], [1.974, 6.104, 18.227], [8.68, 6.632, 17.742], [0.336, 8.609, 23.955], [10.05, 4.885, 16.099], [5.403, 8.226, 16.168], [5.662, 3.097, 19.242], [7.327, 1.928, 22.417], [5.585, 9.762, 23.518], [2.521, 0.993, 16.411], [5.056, 7.545, 18.211], [5.579, 0.52, 21.936], [7.323, 5.805, 23.895], [7.332, 7.18, 22.422], [3.828, 0.553, 23.891], [2.073, 3.04, 22.138], [9.08, 0.519, 21.932], [2.068, 5.768, 21.94], [0.348, 2.311, 17.56], [7.357, 7.0, 20.376], [6.826, 4.854, 19.018], [4.121, 2.284, 15.142], [0.326, 5.801, 23.9], [2.083, 9.762, 23.523], [7.041, 9.678, 20.111], [9.074, 3.047, 22.13], [0.564, 5.951, 13.874], [4.717, 9.818, 12.283], [5.207, 10.172, 16.048], [5.309, 3.586, 17.334], [8.388, 6.117, 14.687], [3.6, 9.755, 19.298], [6.354, 1.468, 15.924], [5.728, 1.21, 18.288], [1.969, 1.117, 18.808], [6.206, 4.148, 12.026], [6.273, 5.838, 13.428], [2.445, 5.997, 12.685], [6.4, 3.827, 14.931], [7.412, 2.184, 20.159], [7.605, 4.914, 16.697], [4.341, 4.613, 19.809], [1.929, 1.838, 14.276], [1.435, 9.393, 17.851], [5.304, 8.19, 14.022], [9.536, 8.346, 19.271], [2.87, 1.732, 15.296], [1.643, 9.405, 15.508], [4.459, 9.169, 13.48]]}, "run_times": ["melt and quench of 2 cells with the learned potential PET-MAD, 64 runs (167 atoms): 2,367 to 5,486 s each on 4 vCPUs (AMD EPYC, Intel Xeon).", "r²SCAN relaxation, 128 runs (167 atoms): 151 to 1,305 s each on 16 vCPUs (AMD EPYC, Intel Xeon).", "HSE06 single point, 4 runs (167 atoms): 779 to 1,494 s each on 16 vCPUs (AMD EPYC, Intel Xeon)."]}